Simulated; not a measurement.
{"formula": "K3CdZn2F9", "space_group": "P-3m1", "property": "spin–orbit splittings at the band edges", "method": {"name": "r²SCAN with spin–orbit coupling", "program": "dft", "known_error": "In our tests on 11 semiconductors with no atom heavier than tellurium, r²SCAN's split-off energies were typically 5% under the measured ones (in Carrier and Wei, arXiv:cond-mat/0403409), while its gaps are usually too narrow, and its spin splittings have had only one test against measurement (Sakano et al., arXiv:1205.3005)."}, "notes": ["The bands, and so the gap, were made self-consistent with spin–orbit coupling, with no atom moved.", "The crystal has an inversion, which with time reversal keeps every level twofold, so no band's spins are split.", "The remaining notes are on the crystal's structure and ground state.", "The gap of a halide in r²SCAN is typically 25 to 35% too narrow, by our tests."], "structure": {"cell": {"a": 5.863, "c": 7.229}, "sites": [["K", "1a", 0, 0, 0], ["K", "2d", "1/3", "2/3", 0.3271], ["Cd", "1b", 0, 0, 0.5], ["Zn", "2d", "1/3", "2/3", 0.8439], ["F", "3e", 0.5, 0, 0], ["F", "6i", 0.1736, 0.8264, 0.6802]], "relaxed_in": "r²SCAN", "starting_structure": "a calculated one from the Alexandria database"}, "values": {"r²SCAN_gap_without_the_coupling_eV": 4.22, "r²SCAN_gap_with_the_coupling_eV": 4.22, "valence_top_at": "A", "conduction_bottom_at": "Γ", "valence_spin_splitting_meV": 0, "valence_spin_splitting_coefficient_α_eV_Å": 0, "conduction_spin_splitting_meV": 0, "conduction_spin_splitting_coefficient_α_eV_Å": 0}, "ground_state": {"method": "r²SCAN", "program": "dft", "energy_above_hull_meV_per_atom": 9, "magnetic_order": "none"}, "notes_on_the_results": {"notes": ["Without the coupling, neither edge is a threefold level that lies clear of the other bands, so no split-off energy is given."]}, "run_times": {"this_property": ["r²SCAN+SOC single point with band energies (15 atoms, 4×4×4 k-mesh, with a search for the band edges over many further k-points): 20 s on 16 vCPUs (Intel Xeon)."]}}